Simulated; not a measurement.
{"formula": "Sb4(P2Se6)3", "space_group": "P2_1/c", "property": "point defect", "of": {"defect": "N on Se's site", "site": ["Se", "4e", 0.1255, 0.1526, 0.0608]}, "method": {"name": "r²SCAN+rVV10 supercell at one k-point, searched from several starting structures in PBEsol, corrected for its size, and set against HSE06's band edges", "program": "VASP 6.6.1, with our DFT code for the band edges and the permittivity, and pydefect 0.10.1 for the correction", "known_error": "Twenty-four acceptors' levels were 0.26 eV from measured ones on average, and mostly too deep, and localised holes were up to 0.8 eV too deep; formation energies were 0.5 eV off for Schottky and Frenkel pairs, nearly all in halides, and a like calculation of neutral oxygen vacancies was 0.8 eV off."}, "notes": ["N₂ is taken as no richer than at 1000 K and 1 bar, and all else is at 0 K.", "Only the nearest neighbours are listed, so longer bonds may be left out.", "The remaining notes are on the crystal's structure and ground state.", "The gap in r²SCAN+rVV10 is typically 20 to 30% too narrow, by our tests."], "structure": {"cell": {"a": 9.553, "b": 7.49, "c": 22.884, "beta": 113.64}, "sites": [["Sb", "4e", 0.0531, 0.0906, 0.343], ["Sb", "4e", 0.3896, 0.2129, 0.6422], ["P", "4e", 0.0752, 0.0704, 0.1439], ["P", "4e", 0.2472, 0.6491, 0.6856], ["P", "4e", 0.4229, 0.5477, 0.9513], ["Se", "4e", 0.1255, 0.1526, 0.0608], ["Se", "4e", 0.1483, 0.0537, 0.8811], ["Se", "4e", 0.1491, 0.2258, 0.7176], ["Se", "4e", 0.1578, 0.6498, 0.1077], ["Se", "4e", 0.1985, 0.5766, 0.9575], ["Se", "4e", 0.2242, 0.7487, 0.2698], ["Se", "4e", 0.4327, 0.1423, 0.3829], ["Se", "4e", 0.4739, 0.5356, 0.7025], ["Se", "4e", 0.4823, 0.1834, 0.053]], "relaxed_in": "r²SCAN+rVV10", "starting_structure": "a calculated one from the Materials Project"}, "values": {"host_band_gap_eV": 2.07, "stable_charges": [0, -1], "further_charges_may_be_stable": true, "transition_levels": [{"charges": "0/-1", "above_valence_band_eV": 0.24, "below_conduction_band_eV": 1.83, "kind": "hole localised at the defect"}], "formation_energy_with_fermi_level_at_valence_band_top_eV": {"0": 2.6, "-1": 2.84}, "formation_energy_with_fermi_level_in_mid_gap_eV": 1.81, "growth_for_these_energies": {"favours_the_defect": "most", "chemical_potentials_from_elements_at_0_K_eV": {"N": -1.03, "Se": -0.18}, "in_equilibrium_with": ["N₂ gas at 1000 K and 1 bar", "elemental P", "solid Sb₂Se₃ from the Materials Project"]}, "unpaired_electrons": {"0": 1, "-1": 0}, "capture_of_a_carrier": {"charge_before": 0, "captures": "electron", "zero_phonon_line_eV": 1.83, "relaxation_energy_eV": 0.47, "mean_phonon_energy_meV": 21, "huang_rhys_factor": 22.4, "classical_barrier_to_nonradiative_capture_eV": 0.97, "emission_peak_if_radiative_eV": 1.35, "emission_width_at_300_K_eV": 0.38}}, "ground_state": {"method": "r²SCAN+rVV10", "program": "our DFT code", "energy_above_hull_meV_per_atom": 0, "magnetic_order": "none"}, "notes_on_the_results": {"notes": ["Charges from +3 to −1 were calculated, in a supercell of 112 atoms whose images lie 12.1 Å apart. There, at one mean-value k-point, away from Γ, VASP relaxed 19 defect structures with PBEsol, and then, with r²SCAN+rVV10, the best at each charge that the defect held. A relaxation stops, often at its first step in the second functional, once it is predicted to gain under 4 meV more in the first or 8 meV in the second, and that gain is counted. One that runs out of steps may have up to 50 meV left. The size correction (after Kumagai and Oba) uses a static permittivity of 13 to 50 by axis. Of three sites it is on the one that is lowest at a charge of −1, by 0.16 and 0.33 eV in PBEsol. Its other charges were started only there, and on another site its levels may differ. Of the nine sites that Se has, only three were calculated.", "Aligned by the mean electrostatic potential, HSE06's valence-band top lies 0.24 eV below r²SCAN+rVV10's, and its conduction-band bottom 0.18 eV above r²SCAN+rVV10's, whose gap is 1.65 eV with the supercell's settings. These values leave out spin–orbit coupling, which narrows the ground state's gap by 0.04 eV. Unless it is said below, a deep level stays put while those edges move, so its depth changes by that edge's shift.", "At the level (0/−1) the hole is localised on a pair of Se that were 3.68 Å apart. Its energy is taken from the orbital that it empties, in the distorted cell with that orbital filled, since r²SCAN would spread it out, and moves with the valence-band top from r²SCAN to HSE06. It isn't known whether the defect can turn positive, since no starting structure put a second hole into the first one's distortion.", "At a charge of −1, it has 1 P at 1.59 Å and 1 Sb at 2.04 Å, where Se had 1 P at 2.23 Å and 1 Sb at 2.66 Å, and lies 0.5 Å off the site. At a charge of 0 the defect has the localised hole. It is shared by two Se, which close from 3.68 to 3.44 Å and hold 43% and 28% of its orbital. Another bond of 2.74 Å, between one Sb and one Se, lengthens by 0.16 Å.", "At a charge of 0 the defect can capture an electron from the conduction-band bottom, which frees 1.83 eV. The atoms then move, by 7.4 amu^½ Å in mass-weighted distance, and give 0.47 eV to phonons, so the emission peaks at 1.35 eV. Of that relaxation, 0.09 eV is the correction for the cell's size, mostly for the ions' polarisation beyond it. The motion and its forces are only those within the cell. By the forces that set off that motion, the phonons' mean energy is 21 meV, and so the Huang–Rhys factor is 22. That makes the band 0.23 eV wide at half its height in the cold, and 0.38 eV at 300 K. The two states' parabolas cross 0.97 eV up, which is the classical barrier to capture without light. Any error in HSE06's gap passes into these energies. Stiff modes rule the phonons' mean energy, so the Huang–Rhys factor is a lower bound. In our tests in GaN, this method's emission peaks were 0.15 to 0.9 eV too low."]}, "run_times": {"this_property": ["Our DFT code, r²SCAN single point, 2 runs (56 atoms): 18 s (9 k-points) and 47 s (32 k-points) on 16 vCPUs (AMD EPYC).", "Our DFT code, r²SCAN single point with band energies, 4 runs (56 atoms): from 33 s (18 k-points, bands at 4 k-points) to 1.9 min (9 k-points, bands at 32 k-points) on 16 vCPUs, summing to 4.7 min.", "Our DFT code, HSE06 single point with band energies (56 atoms, 4 k-points, bands at 3 k-points): 2.7 h on 32 vCPUs (AMD EPYC).", "Our DFT code, r²SCAN DFPT Γ-point phonons, permittivity and Born charges with their ground state (56 atoms, 12 k-points, 24-point k-mesh for the density and further k-points of its own for the field's response): 22 min on 16 vCPUs (AMD EPYC).", "Our DFT code, r²SCAN DFPT Γ-point phonons with their ground state (56 atoms, 40 k-points): 34 min on 16 vCPUs (AMD EPYC).", "pydefect, finite-size charge corrections, 32 runs: 2 to 7 s each on 4 vCPUs, summing to 1.8 min.", "Its runs, timed or not, include those on the perfect crystal, and any on an element, but not those behind its hull of competing phases."]}}